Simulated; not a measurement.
{"formula": "LaBeH5", "space_group": "Imm2", "property": "band gap", "method": {"name": "HSE06, without phonons or spin–orbit coupling", "program": "dft", "known_error": "In our tests HSE06 closed several narrow gaps, of up to 0.3 eV, and an optical one of 0.75 eV. A zero can also be false where the real crystal has a lower symmetry."}, "values": {"band_gap_eV": 0.0}, "structure": {"cell": {"a": 4.752, "b": 6.491, "c": 3.899}, "sites": [["La", "2a", 0, 0, 0], ["Be", "2b", 0, 0.5, 0.0511], ["H", "2b", 0, 0.5, 0.4287], ["H", "8e", 0.2345, 0.3411, 0.9909]], "relaxed_in": "r²SCAN", "starting_structure": "a calculated one from the Alexandria database"}, "ground_state": {"method": "r²SCAN", "program": "dft", "energy_above_hull_meV_per_atom": 10, "band_gap_eV": 0.0, "magnetic_order": "none"}, "notes_on_the_results": {"notes": ["The valence and conduction bands overlap, by at least 0.32 eV."]}, "run_times": {"this_property": ["HSE06 single point with band energies (7 atoms, 7×7×7 k-mesh, bands at 4 k-points): 36 s on 16 vCPUs (AMD EPYC)."]}}